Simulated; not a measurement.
{"formula": "KCu2InF8", "space_group": "I422", "property": "magnetic ground state among collinear orders", "method": {"name": "r²SCAN+U (U = 3 eV on Cu)", "program": "dft", "known_error": "It can choose the wrong order, or give one to a crystal that really has none, and on three antiferromagnets of divalent Cu in our tests, r²SCAN with a U made the strongest coupling 1.3 to 1.9 times the measured one. Its competing phases and elements may have used any of our builds. Put on one zero, their energies agreed within 0.13 meV per atom in nine of ten, but about one magnetic run in fifty ended in another state."}, "notes": ["The moments are spins alone, and a site's is that within a sphere whose radius is about 0.4 of its atom's shortest bond.", "In our tests on five chlorides and bromides, the gap in r²SCAN with a U was up to 1.5 eV too narrow. We have tested no fluoride, whose gap may be several eV too narrow."], "caution": "Some of these results are doubtful; see the notes after them.", "values": {"magnetic_order": "antiferromagnetic", "kind_of_order_is_decided_in_this_method": true, "net_moment_μB_per_formula_unit": 0.0, "site_moments_μB": {"Cu": [0.79, -0.79], "F": [0.05, -0.05]}, "list_of_orders": [{"order": "the ground state's order (spins opposed in none of the Cu–Cu pairs at 3.94 Å and all at 5.00 Å)", "energy_meV_per_magnetic_atom": -1.8}, {"order": "spins opposed in all of the Cu–Cu pairs at 3.94 Å and none at 5.00 Å", "energy_meV_per_magnetic_atom": -1.1}, {"order": "spins opposed in half of the Cu–Cu pairs at 3.94 Å and all at 5.00 Å", "energy_meV_per_magnetic_atom": -0.8}, {"order": "spins opposed in half of the Cu–Cu pairs at 3.94 Å and half at 5.00 Å", "energy_meV_per_magnetic_atom": -0.7}, {"order": "parallel spins", "energy_meV_per_magnetic_atom": 0}]}, "structure": {"cell": {"a": 5.574, "c": 9.991}, "sites": [["K", "2a", 0, 0, 0], ["Cu", "4d", 0, 0.5, 0.25], ["In", "2b", 0, 0, 0.5], ["F", "16k", 0.1434, 0.2961, 0.6209]], "relaxed_in": "r²SCAN+U (U = 3 eV on Cu)", "starting_structure": "a calculated one, made by putting other elements into a structure from the Materials Project or the Crystallography Open Database and relaxing it with the learned potential PET-OMat"}, "ground_state": {"method": "r²SCAN+U", "program": "dft", "energy_above_hull_meV_per_atom": 32}, "notes_on_the_results": {"notes": ["By their coarse meshes of k-points, the list's energies can be several meV off.", "Spins are parallel out to 3.94 Å, and opposed in all of the Cu–Cu pairs at 5.00 Å and in none at 5.57 Å. The spins form alternating (001) layers, 5.0 Å apart.", "This is the lowest state found from nine collinear starts. The list's distances and energies, per Cu, are from rougher runs with fewer k-points, on the structure relaxed from parallel spins. With the full k-points, and relaxed only where that promised a gain, this state lies 1.8 meV per Cu below parallel spins. Relaxing this order promised next to no gain, so its structure is the one to which the parallel start relaxed. The list leaves out further states, from −0.6 up.", "The electrons with a U may settle in several states, and this is the lowest that a search found in this cell."]}}